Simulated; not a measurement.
{"formula": "Li2ZnGeBr6", "space_group": "P1", "property": "spin–orbit splittings at the band edges", "method": {"name": "r²SCAN with spin–orbit coupling", "program": "dft", "known_error": "In our tests on 11 semiconductors with no atom heavier than tellurium, r²SCAN's split-off energies were typically 5% under the measured ones (in Carrier and Wei, arXiv:cond-mat/0403409), while its gaps are usually too narrow, and its spin splittings have had only one test against measurement (Sakano et al., arXiv:1205.3005)."}, "notes": ["The bands, and so the gap, were made self-consistent with spin–orbit coupling, with no atom moved.", "Coordinates of k are in the reciprocal axes of the conventional cell.", "The remaining notes are on the crystal's structure and ground state.", "The gap of a halide in r²SCAN+rVV10 is typically 25 to 35% too narrow, by our tests."], "structure": {"cell": {"a": 6.954, "b": 6.916, "c": 6.849, "alpha": 99.72, "beta": 101.48, "gamma": 119.59}, "sites": [["Li", "1a", 0, 0, 0], ["Li", "1a", 0.4596, 0.8193, 0.3277], ["Zn", "1a", 0.2639, 0.2646, 0.6793], ["Ge", "1a", 0.8189, 0.4588, 0.3108], ["Br", "1a", 0.043, 0.6797, 0.0783], ["Br", "1a", 0.2423, 0.5713, 0.5758], ["Br", "1a", 0.3835, 0.392, 0.0687], ["Br", "1a", 0.5441, 0.2075, 0.5815], ["Br", "1a", 0.6949, 0.0495, 0.0968], ["Br", "1a", 0.8858, 0.9107, 0.5987]], "relaxed_in": "r²SCAN+rVV10", "starting_structure": "a calculated one from the Alexandria database"}, "values": {"r²SCAN_gap_without_the_coupling_eV": 3.43, "r²SCAN_gap_with_the_coupling_eV": 3.38, "valence_top_at": "near k = (0.25, 0.02, 0.17)", "conduction_bottom_at": "near k = (0.25, −0.58, 0.33)", "valence_spin_splitting_meV": 26, "conduction_spin_splitting_meV": 31}, "ground_state": {"method": "r²SCAN+rVV10", "program": "dft", "energy_above_hull_meV_per_atom": 27, "magnetic_order": "none"}, "notes_on_the_results": {"notes": ["Without the coupling, neither edge is a threefold level that lies clear of the other bands, so no split-off energy is given.", "Spins at the valence edge: the band's two branches lie 26 meV apart, with their spins roughly along [2 1 −1]. The edge is a valley away from the k-points at which time reversal makes them meet, so it has no linear coefficient. Of such points the band comes nearest to the edge at the zone-boundary point k = (0.5, 0, 0), 73 meV lower, near which its branches part by 2αk, with α of 0.10 eV Å roughly along [1 1 1], 0.05 roughly along [3 1 −3], and next to nothing at right angles to both.", "Spins at the conduction edge: the band's two branches lie 31 meV apart, with their spins roughly along [1 3 3]. The edge is a valley away from the k-points at which time reversal makes them meet, so it has no linear coefficient. Of such points the band comes nearest to the edge at the zone-boundary point k = (0, 0.5, −0.5), 49 meV higher, near which its branches part by 2αk, with α of 0.10 eV Å roughly along [3 1 2], 0.07 roughly along [1 −1 −3], and next to nothing at right angles to both."]}, "run_times": {"this_property": ["r²SCAN single point (10 atoms, 48 k-points): 7 s on 4 vCPUs (AMD EPYC).", "r²SCAN single point (10 atoms, 180 k-points): 11 s on 16 vCPUs (Intel Xeon).", "r²SCAN single point with band energies, 2 runs (10 atoms, 48 k-points): 8 s (bands at 60 k-points) and 13 s (bands at 114 k-points) on 16 vCPUs (Intel Xeon).", "r²SCAN single point with band energies (10 atoms, 48 k-points, bands at 30 k-points): 16 s on 4 vCPUs (Intel Xeon).", "r²SCAN+SOC single point with band energies (10 atoms, 48 k-points, with a search for the band edges over many further k-points): 37 s on 16 vCPUs (Intel Xeon).", "Together these used 20 vCPU-minutes."]}}